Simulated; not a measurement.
{"material": "amorphous Ta₀.₆Hf₀.₄O₂.₃ on monolayer WS₂", "family": "amorphous insulators on monolayer channels", "design": {"channel": "WS2", "host": "Ta", "guest": "Hf", "share": 0.4, "nitrogen": 0}, "what": "one periodic stack of amorphous Ta₀.₆Hf₀.₄O₂.₃ and monolayer WS₂, with two interfaces", "formula": "Hf13Ta20W12H8O80S24", "method": "A stack is periodic, with one perfect trigonal prismatic sheet of 12 formula units between the two faces of a film of the insulator. The film was melted and quenched alone by the learned potential PET-MAD, with every mass set to 25 u, and four hydrogens on each face, which extra anions balance (two H₂O in an oxide). Restraints kept it within 21 Å, the anions apart, and each hydrogen on an anion near its face. That potential, with D3's dispersion, laid the sheet on the film and set the stack's height. Then r²SCAN+rVV10 relaxed its atoms for up to about eight steps at Γ, and r²SCAN at one other k-point lined up the sheet and the film's middle by the potentials at their atoms. The insulator's edges are medians over 6 cells of the glass alone, which PET-MAD quenched and r²SCAN relaxed. They are from PBE0 with 1/ε∞ of exact exchange, in one snapshot of PET-MAD's zero-point and 300 K vibrations. The sheet is cut from the 2H crystal, as r²SCAN+rVV10 relaxes that. Its edges are the free sheet's in HSE06, each moved as spin–orbit coupling moves r²SCAN's. The code is our DFT code, but for the crystal, the spin–orbit shifts and the glass's ε∞, which are VASP's.", "check_against_measurements": {"summary": "This method failed its check, against 20 barriers for holes by photoemission on MoS₂ and WS₂ of one or more layers. A change of insulator was 1.31 eV off (root mean square), where 0.5 was allowed and predicting no change gives 1.28. The values were 1.0 eV off, and the worst, one each of TiO₂ and ZnO, 2.5 eV. Three changes of channel on silica were 0.95 eV off, against 0.57. Six conduction edges by internal photoemission were from 0.4 eV too low to 1.4 eV too high. These figures are from before hydrogen was tethered to the anions in the melt. The channel's gap, which the barrier for electrons subtracts, is unchecked, as are the density, the permittivity and the bonds.", "properties": {}}, "caveats": ["The barriers rest on the dipoles of the film's faces, which the potential and the assumed amount of hydrogen set, and the standard errors leave that out. The potential feels no long-range field, and nothing keeps a film unpolarised. So a stack's barriers are for the film's middle, between faces whose own can differ by 2 eV. An insulator that is grown on a sheet may meet it quite differently, and its screening of the sheet's gap isn't included.", "A stack has a gap if r²SCAN gives it over 0.3 eV at its one k-point. The others are averaged in, and the mean is unsound if they are the majority.", "By our own rule, a cell is partly crystallised if its cations' strongest Bragg peak is over half a perfect crystal's. Glassy ones have 0.15 to 0.4 of it, and some lie between.", "The hybrid's gaps of these glasses can miss those of real films by about 2 eV either way. Silica's is 9.9 eV against a measured 8.9 (Afanas'ev and Stesmans, 2000).", "The quick quench leaves defects in some films, such as molecules of water, or silicon with under four anions."], "this_stack": {"electron_barrier_ev": 0.822, "hole_barrier_ev": 2.719, "r2scan_gap_at_one_k_point_ev": 2.472}, "mean_of_all_stacks": {"electron_barrier_ev": 1.111, "hole_barrier_ev": 2.431, "percent_with_a_gap": 100.0}, "partly_crystallised": false, "strongest_bragg_peak_of_the_cations": 0.245, "closest_pair_across_without_hydrogen": {"atoms": "S–O", "angstrom": 2.93}, "hydrogens_on_no_anion": 0, "oxygens_with_two_or_more_hydrogens": 1, "quench_ps": 14.1, "structure_from_learned_potential": {"lattice_angstrom": [[10.97, 0.0, 0.0], [-5.485, 9.5, 0.0], [0.0, 0.0, 25.379]], "sites_fractional": [["W", 0.1664, 0.6696, 0.0506], ["S", 0.8326, 0.336, 0.9888], ["S", 0.8339, 0.3365, 0.1121], ["W", 0.3325, 0.0029, 0.0508], ["S", 1.0, 0.6691, 0.9887], ["S", 0.9998, 0.6702, 0.1121], ["W", 0.1666, 0.1697, 0.05], ["S", 0.8327, 0.836, 0.9883], ["S", 0.8333, 0.8362, 0.1107], ["W", 0.3322, 0.502, 0.0508], ["S", 0.9996, 0.1693, 0.9881], ["S", 0.9997, 0.1697, 0.111], ["W", 0.4994, 0.8371, 0.0505], ["S", 0.1671, 0.5035, 0.9889], ["S", 0.1659, 0.5027, 0.1121], ["W", 0.4996, 0.3363, 0.0508], ["S", 0.167, 0.0029, 0.9885], ["S", 0.1652, 0.0032, 0.112], ["W", 0.6668, 0.6691, 0.0502], ["S", 0.3338, 0.3367, 0.9889], ["S", 0.3323, 0.3358, 0.1123], ["W", 0.8329, 0.0031, 0.0498], ["S", 0.4988, 0.6689, 0.9898], ["S", 0.5008, 0.6708, 0.1118], ["W", 0.6664, 0.1707, 0.0508], ["S", 0.3333, 0.8367, 0.9891], ["S", 0.3332, 0.8366, 0.1123], ["W", 0.8334, 0.5028, 0.0505], ["S", 0.4997, 0.1696, 0.9894], ["S", 0.4997, 0.1698, 0.1125], ["W", 0.0001, 0.8361, 0.05], ["S", 0.6665, 0.5026, 0.9889], ["S", 0.6668, 0.5037, 0.112], ["W", 0.9999, 0.3365, 0.05], ["S", 0.6659, 0.0048, 0.9893], ["S", 0.6663, 0.0037, 0.1113], ["Hf", 0.5054, 0.3696, 0.5931], ["Hf", 0.9306, 0.5278, 0.4429], ["O", 0.7434, 0.8317, 0.3877], ["Ta", 0.8688, 0.1488, 0.6727], ["O", 0.6758, 0.1114, 0.6787], ["O", 0.134, 0.8436, 0.2431], ["O", 0.0786, 0.27, 0.5126], ["O", 0.968, 0.3667, 0.6635], ["O", 0.785, 0.9379, 0.6727], ["O", 0.3012, 0.9567, 0.4517], ["O", 0.4598, 0.8244, 0.4404], ["Hf", 0.5989, 0.9039, 0.8233], ["O", 0.1388, 0.6481, 0.4599], ["O", 0.3785, 0.9873, 0.6352], ["Ta", 0.338, 0.4905, 0.3806], ["O", 0.1588, 0.0632, 0.3393], ["O", 0.3164, 0.464, 0.4556], ["O", 0.3933, 0.8608, 0.85], ["O", 0.4742, 0.8314, 0.668], ["Ta", 0.2862, 0.0562, 0.3906], ["Hf", 0.2536, 0.7796, 0.7933], ["Ta", 0.2364, 0.9922, 0.5729], ["O", 0.2774, 0.5762, 0.651], ["O", 0.2792, 0.1883, 0.4372], ["O", 0.3461, 0.8983, 0.5478], ["O", 0.5179, 0.3544, 0.7971], ["Hf", 0.636, 0.5497, 0.4451], ["O", 0.2237, 0.6097, 0.748], ["O", 0.7666, 0.4185, 0.8472], ["O", 0.9679, 0.1846, 0.7342], ["O", 0.8218, 0.9883, 0.2017], ["O", 0.0904, 0.8288, 0.535], ["Ta", 0.3983, 0.3107, 0.7386], ["O", 0.6558, 0.0604, 0.381], ["Ta", 0.9329, 0.9344, 0.3669], ["Hf", 0.0623, 0.8222, 0.6895], ["O", 0.0705, 0.1161, 0.8574], ["O", 0.0453, 0.9121, 0.4268], ["O", 0.1434, 0.7058, 0.6373], ["O", 0.244, 0.8919, 0.7332], ["O", 0.0576, 0.6657, 0.8241], ["O", 0.4583, 0.3216, 0.6674], ["O", 0.6015, 0.6727, 0.6854], ["O", 0.6689, 0.1138, 0.818], ["Ta", 0.1051, 0.5475, 0.6821], ["O", 0.8871, 0.4252, 0.5149], ["O", 0.9939, 0.6153, 0.7214], ["O", 0.9868, 0.8976, 0.7464], ["O", 0.6434, 0.8513, 0.8902], ["O", 0.6435, 0.3029, 0.583], ["O", 0.7146, 0.4305, 0.4213], ["Ta", 0.3085, 0.8012, 0.4778], ["Ta", 0.0863, 0.7505, 0.3105], ["Ta", 0.7317, 0.2575, 0.5305], ["O", 0.7015, 0.155, 0.2339], ["Hf", 0.7591, 0.7849, 0.7419], ["O", 0.7847, 0.6418, 0.7821], ["Ta", 0.962, 0.8608, 0.4943], ["O", 0.307, 0.3344, 0.3373], ["O", 0.8493, 0.6683, 0.4722], ["O", 0.335, 0.6647, 0.5337], ["O", 0.4957, 0.154, 0.742], ["Ta", 0.4763, 0.6065, 0.5362], ["O", 0.7843, 0.1256, 0.5531], ["O", 0.9407, 0.2396, 0.2918], ["Hf", 0.3535, 0.7672, 0.6055], ["O", 0.6054, 0.6977, 0.4836], ["Ta", 0.7292, 0.7702, 0.6216], ["O", 0.7465, 0.3182, 0.3227], ["O", 0.8855, 0.3438, 0.4076], ["O", 0.5686, 0.7249, 0.7813], ["O", 0.9978, 0.6011, 0.3699], ["Hf", 0.5751, 0.8507, 0.373], ["O", 0.5307, 0.5368, 0.3827], ["O", 0.5092, 0.4272, 0.5024], ["O", 0.136, 0.4071, 0.3527], ["O", 0.5523, 0.7628, 0.5873], ["O", 0.9181, 0.0052, 0.2989], ["O", 0.4746, 0.1699, 0.3724], ["Ta", 0.9488, 0.1048, 0.5425], ["O", 0.9827, 0.1481, 0.6175], ["Ta", 0.6729, 0.2371, 0.3891], ["O", 0.852, 0.7362, 0.6666], ["O", 0.8637, 0.8735, 0.5695], ["O", 0.6298, 0.5864, 0.5852], ["O", 0.6291, 0.1898, 0.4705], ["O", 0.1338, 0.9688, 0.6334], ["O", 0.3633, 0.4572, 0.737], ["Hf", 0.4321, 0.6637, 0.7203], ["Hf", 0.0212, 0.0752, 0.7838], ["Hf", 0.2719, 0.2835, 0.501], ["O", 0.4628, 0.8753, 0.7562], ["O", 0.3495, 0.4214, 0.5697], ["Ta", 0.1085, 0.2205, 0.3216], ["O", 0.6311, 0.9077, 0.2966], ["O", 0.148, 0.2171, 0.2472], ["O", 0.9396, 0.7836, 0.3283], ["Ta", 0.6346, 0.2604, 0.8025], ["O", 0.116, 0.063, 0.532], ["O", 0.9982, 0.1264, 0.3854], ["O", 0.46, 0.1301, 0.8586], ["Ta", 0.7853, 0.056, 0.2643], ["Ta", 0.4798, 0.0061, 0.6976], ["Hf", 0.9625, 0.4204, 0.3288], ["O", 0.7797, 0.3698, 0.7529], ["O", 0.2222, 0.1636, 0.7556], ["O", 0.0526, 0.5789, 0.2772], ["O", 0.8793, 0.9784, 0.4832], ["O", 0.3623, 0.1847, 0.5562], ["O", 0.243, 0.8752, 0.3507], ["Ta", 0.8787, 0.5468, 0.7928], ["O", 0.3945, 0.6692, 0.3539], ["O", 0.8025, 0.9507, 0.7904], ["H", 0.6934, 0.2266, 0.2536], ["H", 0.1208, 0.7958, 0.2101], ["H", 0.2263, 0.2046, 0.2385], ["H", 0.8913, 0.9595, 0.2054], ["H", 0.4293, 0.0269, 0.8612], ["H", 0.5825, 0.781, 0.9151], ["H", 0.0337, 0.113, 0.8921], ["H", 0.3808, 0.1443, 0.8633]]}, "structure_after_r2scan": {"lattice_angstrom": [[10.97, 0.0, 0.0], [-5.485, 9.5, 0.0], [0.0, 0.0, 25.379]], "sites_fractional": [["W", 0.1638, 0.6734, 0.0468], ["S", 0.8297, 0.3399, 0.985], ["S", 0.8311, 0.341, 0.109], ["W", 0.3304, 0.0068, 0.0471], ["S", 0.9971, 0.6727, 0.9846], ["S", 0.9974, 0.674, 0.1085], ["W", 0.1636, 0.1733, 0.0467], ["S", 0.8302, 0.8399, 0.9846], ["S", 0.8311, 0.8391, 0.1076], ["W", 0.3291, 0.5057, 0.0473], ["S", 0.9965, 0.1731, 0.9849], ["S", 0.9968, 0.1736, 0.1083], ["W", 0.497, 0.841, 0.0471], ["S", 0.1637, 0.5067, 0.9849], ["S", 0.1628, 0.5065, 0.1089], ["W", 0.4968, 0.3404, 0.0473], ["S", 0.1647, 0.0072, 0.9847], ["S", 0.1628, 0.0063, 0.1086], ["W", 0.6638, 0.6727, 0.0467], ["S", 0.3304, 0.3401, 0.9851], ["S", 0.3293, 0.3393, 0.109], ["W", 0.8296, 0.0066, 0.0467], ["S", 0.4954, 0.6722, 0.9861], ["S", 0.4971, 0.6734, 0.1087], ["W", 0.6638, 0.1742, 0.0475], ["S", 0.3307, 0.8407, 0.9851], ["S", 0.3299, 0.84, 0.1089], ["W", 0.8303, 0.5068, 0.0468], ["S", 0.4974, 0.1741, 0.9857], ["S", 0.4966, 0.1736, 0.1093], ["W", 0.9974, 0.8398, 0.0462], ["S", 0.6633, 0.506, 0.9849], ["S", 0.664, 0.5069, 0.1088], ["W", 0.9968, 0.3404, 0.0467], ["S", 0.6633, 0.0087, 0.9855], ["S", 0.6636, 0.0072, 0.1087], ["Hf", 0.506, 0.3707, 0.595], ["Hf", 0.9406, 0.5264, 0.4483], ["O", 0.7572, 0.8267, 0.3895], ["Ta", 0.863, 0.1464, 0.6637], ["O", 0.6659, 0.1064, 0.676], ["O", 0.1784, 0.8567, 0.2559], ["O", 0.0835, 0.2744, 0.5148], ["O", 0.9499, 0.3612, 0.6555], ["O", 0.7723, 0.936, 0.6653], ["O", 0.3114, 0.9771, 0.4647], ["O", 0.467, 0.8365, 0.4417], ["Hf", 0.5879, 0.9016, 0.8204], ["O", 0.1472, 0.6627, 0.4606], ["O", 0.386, 0.0362, 0.6353], ["Ta", 0.3505, 0.4881, 0.3828], ["O", 0.1734, 0.0623, 0.342], ["O", 0.3327, 0.4732, 0.4594], ["O", 0.3839, 0.8558, 0.8466], ["O", 0.4403, 0.8258, 0.662], ["Ta", 0.2946, 0.0554, 0.3969], ["Hf", 0.2421, 0.7772, 0.7907], ["Ta", 0.2434, 0.9944, 0.5751], ["O", 0.2581, 0.5516, 0.6523], ["O", 0.2854, 0.1986, 0.4363], ["O", 0.3369, 0.8809, 0.556], ["O", 0.5031, 0.3482, 0.7979], ["Hf", 0.6475, 0.5456, 0.4464], ["O", 0.2106, 0.6069, 0.7462], ["O", 0.7542, 0.415, 0.8468], ["O", 0.9522, 0.1861, 0.7278], ["O", 0.8173, 0.9863, 0.2019], ["O", 0.0918, 0.831, 0.536], ["Ta", 0.3868, 0.3115, 0.7389], ["O", 0.6792, 0.0601, 0.3892], ["Ta", 0.9459, 0.9324, 0.3668], ["Hf", 0.0468, 0.8137, 0.6883], ["O", 0.0542, 0.1183, 0.8501], ["O", 0.0522, 0.9169, 0.4302], ["O", 0.1298, 0.6898, 0.6354], ["O", 0.2283, 0.8863, 0.7306], ["O", 0.0469, 0.6616, 0.8219], ["O", 0.4598, 0.3348, 0.6695], ["O", 0.5867, 0.6751, 0.6831], ["O", 0.6593, 0.1117, 0.8172], ["Ta", 0.086, 0.5362, 0.6812], ["O", 0.9046, 0.4309, 0.5217], ["O", 0.9782, 0.6076, 0.72], ["O", 0.9735, 0.8956, 0.7427], ["O", 0.6393, 0.8514, 0.8859], ["O", 0.6499, 0.3127, 0.586], ["O", 0.7234, 0.4209, 0.4289], ["Ta", 0.3161, 0.8106, 0.4802], ["Ta", 0.1053, 0.7488, 0.3182], ["Ta", 0.7492, 0.2655, 0.5398], ["O", 0.7103, 0.1576, 0.2405], ["Hf", 0.7449, 0.7779, 0.7402], ["O", 0.7726, 0.6395, 0.7822], ["Ta", 0.9615, 0.8593, 0.4968], ["O", 0.3192, 0.3364, 0.3364], ["O", 0.8587, 0.667, 0.4732], ["O", 0.3333, 0.6575, 0.5264], ["O", 0.4867, 0.1505, 0.7419], ["Ta", 0.4749, 0.597, 0.5294], ["O", 0.8024, 0.1385, 0.5708], ["O", 0.9537, 0.2399, 0.2945], ["Hf", 0.3296, 0.7211, 0.6018], ["O", 0.6185, 0.6985, 0.482], ["Ta", 0.7183, 0.7658, 0.6197], ["O", 0.7572, 0.3138, 0.3303], ["O", 0.902, 0.3439, 0.4136], ["O", 0.5562, 0.7201, 0.7799], ["O", 0.9975, 0.5962, 0.3744], ["Hf", 0.5919, 0.8526, 0.3773], ["O", 0.5402, 0.5249, 0.3842], ["O", 0.514, 0.4266, 0.5025], ["O", 0.1479, 0.4047, 0.3578], ["O", 0.5368, 0.7458, 0.5853], ["O", 0.9263, 0.002, 0.2993], ["O", 0.4862, 0.1614, 0.3815], ["Ta", 0.9594, 0.108, 0.5455], ["O", 0.0026, 0.1413, 0.6208], ["Ta", 0.6878, 0.2328, 0.3966], ["O", 0.8343, 0.7276, 0.6669], ["O", 0.86, 0.8649, 0.5689], ["O", 0.6291, 0.5827, 0.5831], ["O", 0.6546, 0.1866, 0.4794], ["O", 0.1236, 0.9558, 0.6314], ["O", 0.355, 0.4598, 0.7401], ["Hf", 0.4188, 0.6633, 0.7197], ["Hf", 0.0055, 0.0757, 0.7769], ["Hf", 0.2732, 0.2794, 0.5029], ["O", 0.4533, 0.8705, 0.7522], ["O", 0.3514, 0.4222, 0.569], ["Ta", 0.1216, 0.2192, 0.323], ["O", 0.6422, 0.9129, 0.3019], ["O", 0.1557, 0.2098, 0.2487], ["O", 0.9568, 0.7849, 0.3288], ["Ta", 0.6215, 0.2556, 0.8019], ["O", 0.119, 0.0648, 0.5335], ["O", 0.0094, 0.1245, 0.3857], ["O", 0.4489, 0.1249, 0.858], ["Ta", 0.7955, 0.0565, 0.2665], ["Ta", 0.4737, 0.0098, 0.6934], ["Hf", 0.9734, 0.4166, 0.3345], ["O", 0.7671, 0.3677, 0.7524], ["O", 0.2077, 0.1622, 0.7498], ["O", 0.0743, 0.5792, 0.285], ["O", 0.8832, 0.9854, 0.4865], ["O", 0.3649, 0.1892, 0.5556], ["O", 0.2505, 0.8669, 0.3657], ["Ta", 0.8657, 0.5431, 0.793], ["O", 0.4111, 0.6677, 0.3581], ["O", 0.7885, 0.9498, 0.7839], ["H", 0.698, 0.2282, 0.2588], ["H", 0.1909, 0.8432, 0.2194], ["H", 0.2315, 0.1948, 0.2381], ["H", 0.8824, 0.9514, 0.2012], ["H", 0.4192, 0.0228, 0.8617], ["H", 0.59, 0.7757, 0.9106], ["H", 0.0192, 0.1255, 0.8839], ["H", 0.3744, 0.1425, 0.8681]]}, "definitions": "The barrier for holes is the channel's valence edge less the insulator's, and that for electrons is the insulator's conduction edge less the channel's. By our own rule, the glass's valence edge passes over one filled level for every 20 anions, which in oxides usually puts it 0.2 to 0.7 eV under the highest, and with nitrogen can put it further. Its conduction edge passes over up to as many empty levels that are spread over fewer than ten atoms.", "run_times": ["r²SCAN and HSE06 on the channel in our DFT code, 2 runs (3 to 12 atoms): 22 to 28 s each on 16 vCPUs (AMD EPYC, Intel Xeon).", "melt, quench and vibrations of the glass with PET-MAD, 6 runs (99 atoms): 2,014 to 2,420 s each on 4 vCPUs (AMD EPYC).", "r²SCAN relaxation of the glass in our DFT code, 6 runs (99 atoms): 110 to 450 s each on 16 vCPUs (AMD EPYC, Intel Xeon).", "levels of the glass in our DFT code, once with HSE06 and twice with dielectric-dependent PBE0, 6 runs (99 atoms): 310 to 580 s each on 16 vCPUs (AMD EPYC, Intel Xeon).", "melt and quench of the film with PET-MAD, 16 runs (121 atoms): 1,759 to 2,041 s each on 4 vCPUs (AMD EPYC).", "relaxation of the sheet on the film with PET-MAD and D3, 16 runs (157 atoms): 430 to 992 s each on 4 vCPUs (AMD EPYC).", "r²SCAN+rVV10 relaxation of the stack in our DFT code, 16 runs (157 atoms): 80 to 158 s each on 16 vCPUs (AMD EPYC, Intel Xeon)."]}